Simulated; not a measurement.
{"step": "O2* → 2 O*", "covered_by": "O*, 12 in the cell, or 11.8 a nm²", "face": "Ru(0001)", "about": "Part of a network of reactions for the thermal atomic layer deposition of Ru on itself. The slab was cut from the crystal at rev-vdW-DF2's lattice (a = 2.711, c = 4.276 Å), and is 6.4 Å thick, with its lowest 50% of atoms held. In rev-vdW-DF2's tests of this slab with Cl, CO and an adatom, a finer k-mesh than the energies' moved an energy of adsorption by up to 0.01 eV (0.5%), a wider cell (where the site was the same) by 0.01 eV (0.6%), and more held layers by 0.07 eV (3.3%), where the percentages are of those energies' mean size.", "method": "Plane-wave PAW DFT in our DFT code. rev-vdW-DF2 made the structures and vibrations, from starts that learned potentials proposed, and r²SCAN+rVV10, optB88-vdW and RPBE are single points on those structures. optB88-vdW is close kin to rev-vdW-DF2, so their agreement shows little. RPBE has no dispersion, so it binds large fragments too weakly, to the slab and to each other. A star marks what is adsorbed. Energies are electronic, with no zero-point energy unless they say so. PET-MAD ran with D3 dispersion. The slab is Ru64, with its lowest 32 atoms held, in a cell of 1.02 nm² by 22.5 Å, with a dipole correction. Its k-mesh is 2×2 shifted for structures and 3×3 shifted for energies, which are extrapolated from a Gaussian smearing of 0.2 eV. Each energy had a search for lower electronic states. rev-vdW-DF2's also tested for a magnet, and the other methods have spin only where it found one. In a bond or a structure the slab's atoms are marked (s) and the layer's (l), and z is from the slab's highest atom under the layer alone. Atoms count as bonded within 1.22 times the sum of their covalent radii plus 0.1 Å, and hollows of different stacking aren't told apart. Wavenumbers are with the slab held still, so by the reduced mass the stretch of a bond to one of its atoms is too low, by up to about half where that atom is much the lighter. The layer is held still too, so the stretch of a heavy atom's bond to one of its light atoms can be several times too low. The layer's copies are spectators, and whatever the equation names is added to them. Every structure has that same count, which stay whole on the slab but are arranged anew, and its energy is taken against the layer alone, as its own search arranged it, which needn't be the lowest way. What is added can squeeze the spectators into the rest of a small cell, which can cost more than on a wide face at this coverage. Only a metal atom that is added, bare or in a complex, may bond to spectators, and not if one of its ligands is their like. Any other bond to one counts as another species, and so as another step. Whether such a layer would form, or last at a process's temperature, isn't tested here. Each reactant and product is at its lowest found, in a cell of its own with the whole layer. But O2* was sought by landing the free molecule, so a lower form may lie behind a barrier. A path may pass through such a form, and the values still count from the given one.", "the_layer_alone_in_rev-vdW-DF2": {"copies_by_their_bonds": {"O to 3 Ru": 12}}, "search": "The learned potential PET-MAD began 18 scans and 40 guesses with the bonds half made, tried tops in 112 further arrangements of the spectators, and refined the lowest. DFT tried 2 of its lowest paths, and a lower one may exist. Moves between sites, of the spectators too, are taken to be faster than the step.", "known_errors": ["Against 15 barriers of small molecules on Ru, Rh, Ir and NiAl, derived from measurements (three are those of functionals that match molecular beams, one of them RPBE), the mean absolute error was 0.41 eV (46% of the mean size) in rev-vdW-DF2, 0.50 (55%) in r²SCAN+rVV10, 0.35 (39%) in optB88-vdW and 0.16 (18%) in RPBE. On average rev-vdW-DF2 put the 7 from the gas 0.56 eV (77%) too low, the 5 splittings on the surface 0.29 eV (31%) too low and the 3 recombinations 0.28 eV (22%) too high. In rev-vdW-DF2, 29 differences between them of over 0.2 eV (0.87 on average) were 58% off, and 86% had the right sign. So rev-vdW-DF2 missed our pass mark (0.2 eV and 25%, with differences under 50% off and 85% right in sign). RPBE met it. Trends between faces are barely tested. No measured case had a halogen, a precursor or a large ligand, or was on Mo or a silicide.", "That check is of clean faces. Among spectators only two values were checked, water's binding among O on Ru and CO's barrier to burning among O on Rh (with 0.44 of a layer, against the measured 0.5), and the mean absolute error was 0.18 eV (20% of the mean size) in rev-vdW-DF2, 0.33 (37%) in r²SCAN+rVV10, 0.18 (21%) in optB88-vdW and 0.27 (30%) in RPBE. These are too few for a pass.", "A lower arrangement may exist. A fragment that is no step's reactant has seldom had such a start.", "Of 161 random states and tops on covered faces, a search twice as long from another seed found one lower by over 0.1 eV for 29 (18%), by 1.12 eV at most, and only a higher one for 25. It found one for 1 of the 2 that had none.", "In 14 random cases with no spin in the narrower cells, VASP's r²SCAN+rVV10 gave the saddles' heights over their two ends within 0.008 eV of this program's on average (1.0% of their mean size), and 0.04 eV at worst."], "outcome": "The top is a saddle that was converged on DFT's forces, with a negative curvature along its mode. DFT relaxations from its two sides gave the structures before and after it. Those could stop at 0.05 eV/Å, so either may be a shelf and no true minimum.", "top_above_the_reactants_eV": {"covered": {"rev-vdW-DF2": 0.16, "r²SCAN+rVV10": 0.25, "optB88-vdW": 0.14, "RPBE": 0.19, "range": "0.11 eV, 59% of their mean size (0.11 eV without RPBE)"}}, "top_above_the_free_molecule_eV": {"covered": {"rev-vdW-DF2": -0.91, "r²SCAN+rVV10": -0.84, "optB88-vdW": -0.93, "RPBE": 0.01, "range": "0.94 eV, 140% of their mean size (0.09 eV without RPBE)", "signs": "too near zero to tell"}}, "top_above_the_products_eV": {"covered": {"rev-vdW-DF2": 2.82, "r²SCAN+rVV10": 3.09, "optB88-vdW": 2.76, "RPBE": 2.75, "range": "0.34 eV, 12% of their mean size (0.33 eV without RPBE)"}}, "reaction_energy_eV": {"covered": {"rev-vdW-DF2": -2.66, "r²SCAN+rVV10": -2.84, "optB88-vdW": -2.62, "RPBE": -2.56, "range": "0.28 eV, 10% of their mean size (0.22 eV without RPBE)", "signs": "agree"}}, "rates": {"about": "By transition-state theory, at kT/h over the highest in free energy of the top and the two sides, with no tunnelling, diffusion or count of equivalent paths. Where two fragments meet, a constant is per site, and is to be multiplied by both coverages. The adsorbate's atoms vibrate harmonically on a rigid slab, with imaginary modes and those under 50 cm⁻¹ raised to that, which understates the entropy of what is loosely bound. They leave out the layer's own vibrations and the entropy of its arrangements.", "°C": [200, 300, 400], "forward": {"rev-vdW-DF2_zero_point_change_to_the_top_eV": -0.03, "rev-vdW-DF2_prefactor_over_the_top_at_300_°C_per_s": "7.9e+12", "log10_rate_constant_per_s": {"rev-vdW-DF2": [11.5, 11.8, 12.0], "r²SCAN+rVV10": [10.6, 11.0, 11.3], "optB88-vdW": [11.7, 11.9, 12.1], "RPBE": [11.2, 11.5, 11.7], "range": [1.1, 0.9, 0.8], "range_without_RPBE": [1.1, 0.9, 0.8]}}, "backward": {"rev-vdW-DF2_zero_point_change_to_the_top_eV": -0.05, "rev-vdW-DF2_prefactor_over_the_top_at_300_°C_per_s": "1.6e+13", "log10_rate_constant_per_s": {"rev-vdW-DF2": [-16.4, -11.2, -7.5], "r²SCAN+rVV10": [-19.2, -13.5, -9.5], "optB88-vdW": [-15.8, -10.7, -7.1], "RPBE": [-15.7, -10.6, -7.0], "range": [3.5, 2.9, 2.5], "range_without_RPBE": [3.4, 2.8, 2.4]}}, "from_the_gas": {"about": "Of an ideal gas that is trapped at every collision, and then either leaves or takes this step, on 15 sites a nm². It assumes a free way to where the path begins, which may be a ready hole in the layer, so the real chance may be orders of magnitude lower.", "collisions_per_site_and_s_at_10_Pa": [14000.0, 13000.0, 12000.0], "log10_chance_per_collision_if_the_way_in_is_free": {"rev-vdW-DF2": [0.0, 0.0, 0.0], "r²SCAN+rVV10": [0.0, 0.0, 0.0], "optB88-vdW": [0.0, 0.0, 0.0], "RPBE": [-4.3, -4.2, -4.1], "range": [4.3, 4.2, 4.1], "range_without_RPBE": [0.0, 0.0, 0.0]}}}, "in_rev-vdW-DF2": {"apart": {"O2*": "O to 1 Ru; O to 2 Ru", "O*": "O to 3 Ru"}, "along_the_path": {"before": {"eV_against_the_top_on_the_structures_mesh": -0.16, "parting_O1–O2_Å": 1.43, "bonded": "O to 2 Ru; O to 1 Ru"}, "top": {"eV_against_the_top_on_the_structures_mesh": 0.0, "parting_O1–O2_Å": 1.7, "bonded": "O to 2 Ru; O to 1 Ru"}, "after": {"eV_against_the_top_on_the_structures_mesh": -1.41, "parting_O1–O2_Å": 3.08, "bonded": "O to 3 Ru; O to 1 Ru"}}, "at_the_top": {"bonds_to_the_slab_Å": {"O1–Ru(s)": [2.03, 2.04], "O2–Ru(s)": [1.87]}, "bader_charge_e": -0.92, "bader_charges_e": {"O1": -0.49, "O2": -0.44}, "work_function_eV": {"the_layer_alone": 6.48, "with_it": 6.74}, "wavenumbers_cm-1": "468i 197 235 342 521 568", "to_the_nearest_spectators_Å": ["O1–O(l) 2.82", "O1–O(l) 2.82", "O2–O(l) 3.26"], "structure_Å": "O1 0.00 0.00 1.56; O2 1.47 0.84 1.75; Ru(s) 0.46 -1.19 -0.02; Ru(s) -0.81 0.99 -0.02; Ru(s) 1.81 1.04 -0.08; O(l) -2.15 1.79 1.20; O(l) 0.48 -2.76 1.20; O(l) 4.42 -0.44 1.21"}}, "notes": ["On the clean face's lowest proposed path DFT found no saddle, as it only falls towards the products, so there is no top to compare."], "doubts": ["The barrier to getting through the layer from the gas has no estimate here, and may be what limits this step."], "run_times": ["a search for a fragment's layers with the learned potential PET-MAD (82 atoms): 707 s on 16 vCPUs (AMD EPYC).", "anneals by molecular dynamics, and relaxations with a learned potential, and not DFT (76 atoms): 113 s on one shared H100.", "relaxations with a learned potential, and not DFT (76 atoms): 1 s on one shared H100.", "rev-vdW-DF2 relaxation of a slab in our DFT code, 4 runs (76 atoms): 34 to 38 s each on 16 vCPUs (AMD EPYC).", "rev-vdW-DF2 single point on a slab in our DFT code, with a search for lower electronic states, 3 runs (76 to 78 atoms): 17 to 233 s each on 16 vCPUs (AMD EPYC).", "a search for a fragment's poses with the learned potential PET-MAD (66 atoms): 117 s on 16 vCPUs (AMD EPYC).", "a search for a step's saddles with the learned potential PET-MAD, 2 runs (66 to 78 atoms): 429 to 475 s each on 16 vCPUs (AMD EPYC).", "a search for a fragment's poses among spectators with the learned potential PET-MAD (78 atoms): 111 s on 16 vCPUs (AMD EPYC).", "rev-vdW-DF2 search for a saddle and its ends in our DFT code, with the learned potential PET-MAD choosing the steps (78 atoms): 511 s on 16 vCPUs (AMD EPYC).", "r²SCAN+rVV10 single point on a slab in our DFT code, with a search for lower electronic states, 2 runs (76 to 78 atoms): 119 to 132 s each on 16 vCPUs (AMD EPYC).", "optB88-vdW single point on a slab in our DFT code, with a search for lower electronic states, 2 runs (76 to 78 atoms): 42 to 44 s each on 16 vCPUs (AMD EPYC).", "RPBE single point on a slab in our DFT code, with a search for lower electronic states, 2 runs (76 to 78 atoms): 33 to 36 s each on 16 vCPUs (AMD EPYC).", "rev-vdW-DF2 force constants of an adsorbate by finite differences in our DFT code (78 atoms): 142 s on 16 vCPUs (AMD EPYC)."]}